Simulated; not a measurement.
{"formula": "Hg2P3Cl", "space_group": "C2/c", "property": "doping limits", "method": {"name": "r²SCAN supercells of the charged native defects, at one k-point, corrected for their size, and set against HSE06's band edges", "program": "VASP 6.6.1, with our DFT code for the band edges and the permittivity, and pydefect 0.10.1 for the correction", "known_error": "Where two crystals' limits differed by 0.75 eV or more, the one with the lower value had reached the higher measured carrier density in 26 of 26 p-type pairs, mostly against three oxides, and 36 of 47 n-type ones, and in wide gaps the limits can be too hopeful by 0.7 eV or more."}, "notes": ["The limits are from vacancies of Hg, P and Cl; interstitial Hg, P and Cl; the antisites Hg on P, Hg on Cl, P on Hg, P on Cl, Cl on Hg and Cl on P. Net charges are in brackets, with any spin. The elements' usual charges are no guide here, so each is taken with its electrons paired at growing charges of both signs, up to one that is too great for it, and beyond 4 only as far as its ions' full charges lead. Unpaired electrons are tried where one of those states has a level for them. A listed state needn't be the defect's stable one anywhere in the gap, and at a high charge may include carriers that the host traps beside it. A defect that rebuilds its bonds in a way that wasn't calculated may cost less, which would make a limit too hopeful. The supercell has 48 atoms, and its images lie 10.2 Å apart. There, at one mean-value k-point, away from Γ, VASP relaxed 172 defect structures with PBEsol, and then, with r²SCAN, each defect's best at each charge that it held. A relaxation stops, often at its first step in the second functional, once it is predicted to gain under 4 meV more in the first or 8 meV in the second, and that gain is counted. One that runs out of steps may have up to 50 meV left. The size correction (after Kumagai and Oba) uses a static permittivity of 17 to 22 by axis.", "A limit is the Fermi level at which the first of these native defects costs nothing, and says nothing of whether a dopant dissolves or is shallow. The growth may be as rich in Cl as the element is at 0 K, and isn't limited by the hot gas.", "The remaining notes are on the crystal's structure and ground state.", "The gap in r²SCAN is typically 20 to 30% too narrow, by our tests."], "structure": {"cell": {"a": 7.902, "b": 8.888, "c": 7.697, "beta": 97.99}, "sites": [["Hg", "8f", 0.2238, 0.1352, 0.1673], ["P", "4e", 0, 0.306, 0.25], ["P", "8f", 0.117, 0.4426, 0.4736], ["Cl", "4e", 0, 0.8722, 0.25]], "relaxed_in": "r²SCAN", "starting_structure": "a calculated one from the Materials Project"}, "values": {"host_band_gap_eV": 1.74, "p_type_limit_above_valence_band_eV": null, "n_type_limit_below_conduction_band_eV": 0.16, "growth_for_these_limits": "the best for each doping"}, "ground_state": {"method": "r²SCAN", "program": "our DFT code", "energy_above_hull_meV_per_atom": 0, "magnetic_order": "none"}, "notes_on_the_results": {"notes": ["Aligned by the mean electrostatic potential, HSE06's valence-band top lies 0.23 eV below r²SCAN's, and its conduction-band bottom 0.13 eV above r²SCAN's, whose gap is 1.39 eV with the supercell's settings. These values leave out spin–orbit coupling, which hardly changes the ground state's gap. The chemical potentials are bounded by the crystal's competing phases, calculated in our DFT code with r²SCAN at 0 K. Any lower form of its own formula is ignored.", "p-type limit: not settled, since the whole cell rearranged around one form of P on Cl (4+), which might pin first. The structures that did settle put it at 0.18 eV or more, counted from the valence-band top into the gap. With the Fermi level at that value, the Cl vacancy (+) costs nothing. This is with chemical potentials, counted from the elements at 0 K, of −0.28 eV for Hg, 0.00 eV for P and −1.21 eV for Cl, in equilibrium with elemental P and solid Hg₇P₄Cl₆ (structure by analogy). The limit depends on how stable solid Hg₇P₄Cl₆ really is, for which only a predicted structure was used.", "In that growth, with the Fermi level at the valence-band top, the formation energies, in the order in which the donors would pin it, are −0.18 eV for the Cl vacancy (+), −0.08 eV for Hg on Cl (+), 0.70 eV for P on Hg (3+), 0.91 eV for Hg on P (3+), 1.02 eV for interstitial P (3+), 0.78 eV for interstitial Hg (2+), 1.24 eV for interstitial Cl (3+), 0.83 eV for P on Hg (2+, spin 1/2), 1.85 eV for P on Cl (4+), 1.09 eV for Hg on P (2+, spin 1/2), 1.65 eV for P on Cl (3+, spin 1/2), 1.18 eV for interstitial P (2+, spin 1/2), 1.31 eV for Cl on P (2+), 1.33 eV for P on Cl (2+), 3.13 eV for Cl on P (4+), 2.36 eV for the P vacancy (3+, spin 1), 2.60 eV for Cl on P (3+, spin 1/2), 0.96 eV for interstitial Cl (+), 2.04 eV for the P vacancy (2+, spin 1/2), 1.18 eV for P on Hg (+), 1.18 eV for the P vacancy (+), 1.22 eV for Hg on P (+), 1.39 eV for interstitial Hg (+, spin 1/2), 1.43 eV for Cl on P (+, spin 1/2), 1.72 eV for P on Cl (+, spin 1/2) and 1.74 eV for interstitial P (+). Where a defect costs more at a greater charge, by these energies it never takes that charge with the Fermi level in the gap. For Hg on P (5+), Cl on Hg (+) and Cl on Hg (3+) there is only a rough estimate from PBEsol, by which each would pin the Fermi level later. Around the Cl vacancy (+), its 6 nearest Hg (at first 3.04 to 3.45 Å away) move about 0.1 Å outwards.", "n-type limit: 0.16 eV, counted from the conduction-band bottom into the gap. With the Fermi level there, the Hg vacancy (2−) costs nothing. By HSE06's edges that is too near the edge to tell whether n-type doping is hindered. This is in the growth that favours n-type doping most, with chemical potentials, counted from the elements at 0 K, of 0.00 eV for Hg, −0.10 eV for P and −1.47 eV for Cl, in equilibrium with elemental Hg and solid Hg₇P₄Cl₆ (structure by analogy).", "In that growth, with the Fermi level at the conduction-band bottom, the formation energies, in the order in which the acceptors would pin it, are −0.33 eV for the Hg vacancy (2−), 0.28 eV for the P vacancy (3−), 0.11 eV for the Cl vacancy (−), 0.45 eV for the Cl vacancy (3−), 0.54 eV for the Hg vacancy (3−, spin 1/2), 0.67 eV for Hg on P (3−), 0.55 eV for the P vacancy (2−, spin 1/2), 1.13 eV for the Hg vacancy (4−), 0.89 eV for P on Hg (3−), 1.55 eV for P on Hg (4−, spin 1/2), 0.92 eV for P on Cl (2−), 1.86 eV for Cl on P (4−), 1.02 eV for Hg on P (2−, spin 1/2), 1.15 eV for Cl on P (2−), 1.73 eV for Hg on Cl (3−), 1.75 eV for Cl on P (3−, spin 1/2), 1.27 eV for P on Hg (2−, spin 1/2), 1.43 eV for Hg on Cl (2−, spin 1/2), 0.75 eV for the Hg vacancy (−, spin 1/2), 0.78 eV for Hg on P (−), 0.81 eV for Cl on Hg (−), 0.89 eV for the P vacancy (−), 1.15 eV for Hg on Cl (−), 1.45 eV for interstitial Cl (−), 1.62 eV for P on Cl (−, spin 1/2), 1.71 eV for P on Hg (−), 1.79 eV for Cl on P (−, spin 1/2) and 2.34 eV for interstitial P (−). Where a defect costs more at a greater charge, by these energies it never takes that charge with the Fermi level in the gap. Around the Hg vacancy (2−), its 3 nearest P (at first 2.46 to 2.96 Å away) move about 0.2 Å inwards.", "The Hg vacancy (2+), the P vacancy (4+), the Cl vacancy (3+), the Cl vacancy (2+), interstitial Hg (4+), interstitial Hg (3+), interstitial Cl (2+), Hg on Cl (3+) and Hg on Cl (2+) are left out, since each doesn't hold that charge here, and takes electrons from the valence band or from distant atoms. The Cl vacancy (2−), interstitial Hg (2−), interstitial Hg (−), interstitial P (3−), interstitial P (2−), interstitial Cl (3−), interstitial Cl (2−), P on Hg (5−), P on Cl (4−), P on Cl (3−), Cl on Hg (3−) and Cl on Hg (2−) are left out, since each doesn't hold that charge here, and gives electrons to the conduction band or to distant atoms. Whether a defect holds a charge was tested only in PBEsol or r²SCAN, so a state that is left out might be held with the Fermi level between r²SCAN's band edge and HSE06's. A hole or an electron in a wide orbital that is made of a band's own states is taken to move with that band's edge from r²SCAN to HSE06. The formation energies above include that change, which is 0.23 eV for the P vacancy (3+, spin 1), 0.23 eV for the P vacancy (2+, spin 1/2), 0.45 eV for Cl on P (4+), 0.23 eV for Cl on P (3+, spin 1/2), 0.25 eV for the Hg vacancy (4−), 0.13 eV for the Hg vacancy (3−, spin 1/2), 0.25 eV for Hg on Cl (−), 0.25 eV for Hg on Cl (3−), 0.25 eV for Hg on Cl (2−, spin 1/2) and 0.13 eV for P on Hg (4−, spin 1/2)."]}, "run_times": {"this_property": ["Our DFT code, r²SCAN single point (12 atoms, 36 k-points): 8 s on 4 vCPUs (AMD EPYC).", "Our DFT code, r²SCAN single point (12 atoms, 192 k-points): 7 s on 16 vCPUs (AMD EPYC).", "Our DFT code, HSE06 single point with band energies (12 atoms, 63 k-points, bands at 3 k-points): 2.4 min on 16 vCPUs (AMD EPYC).", "Our DFT code, r²SCAN single point with band energies (12 atoms, 75 k-points, bands at 4 k-points): 11 s on 4 vCPUs (AMD EPYC).", "Our DFT code, r²SCAN DFPT Γ-point phonons, permittivity and Born charges with their ground state (12 atoms, 60 k-points, further k-points of its own for the field's response): 69 s on 16 vCPUs (Intel Xeon).", "pydefect, finite-size charge corrections, 227 runs: 2 to 4 s each on 4 vCPUs, summing to 8.7 min.", "Its runs, timed or not, include those on the perfect crystal, and any on an element, but not those behind its hull of competing phases."]}}